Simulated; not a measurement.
{"property": "how strain changes a point defect's energies", "host": "B2 NiAl", "formula": "NiAl", "defect": "Zr on a site of Ni", "symbol": "Zr_Ni", "method": "Plane-wave PAW DFT, in a supercell of 128 sites with 6×6×6 k-points, Methfessel–Paxton smearing of 0.2 eV and the defect's own symmetry, at 0 K and without vibrations, dispersion or spin–orbit coupling. It started on that site and was rattled and relaxed, and no other site was searched. PBEsol relaxed the atoms to 0.005 eV/Å without strain, and to 0.01 at each strain of the series. r²SCAN and RPBE each moved the atoms again, without strain. Each method has its own lattice and elastic constants, and its cutoff's middle is 390 eV in PBEsol, 570 eV in r²SCAN and 390 eV in RPBE. Each relaxed cell was searched for lower electronic states of that symmetry. A strained one starts from the unstrained structure and magnetic order, so another form may come lower under strain. Dipoles come from the stress less the perfect supercell's, averaged over the defect's own symmetry.", "known_error": "On about 4×4×4 k-points the main method (PBEsol, or RPBE in Fe, Co and Ni) missed 63 measured volumes of solutes and vacancies in elemental metals by just over 25% of their mean size on average, with every clear sign right, which narrowly fails a mark that was set beforehand. It was worst in iron and for both vacancies that were checked, whose contractions came out about twice the measured ones. No compound was checked. The series' departures from straight lines depend on the k-mesh, and are unsure.", "definitions": "Strain and stress are positive in tension. The conventional cell's a lies along x and its b in the plane of x and y, and tensors are listed as xx, yy, zz, yz, xz and xy. The elastic dipole is minus the formation energy's slope in the strain, with the atoms' chemical potentials fixed. The relaxation volume is that energy's slope in the pressure, where 1 Å³ is 6.24 meV/GPa. It's the crystal's change of volume at a fixed number of sites. An atom's listed neighbours are only its nearest, and may leave out bonds that are over about a tenth longer. Under biaxial strain the crystal is a film on the named plane with a free face, and under uniaxial stress a bar along the named direction with free sides, both by linear elasticity.", "notes": [], "host_crystal": {"space_group": "Pm-3m", "a_b_c_Å": {"PBEsol": [2.862, 2.862, 2.862], "r²SCAN": [2.864, 2.864, 2.864], "RPBE": [2.916, 2.916, 2.916]}, "volume_per_atom_Å3": {"PBEsol": 11.72, "r²SCAN": 11.74, "RPBE": 12.4}, "bulk_modulus_GPa": {"PBEsol": 173, "r²SCAN": 176, "RPBE": 149}, "elastic_constants_in_PBEsol_GPa": {"C11": 225, "C12": 147, "C44": 128}}, "structure_in_PBEsol": {"point_group_within_0.04_Å": "m-3m", "in_words": "One Zr has 8 Al at 2.68 Å and 6 Ni at 2.83 Å, and lies on a site of Ni, which in the perfect crystal has 8 neighbours at a mean 2.48 Å.", "nearest_atoms_Å": ["Zr 0.00 0.00 0.00", "Al 1.55 1.55 1.55", "Al -1.55 1.55 1.55", "Al 1.55 1.55 -1.55", "Al -1.55 1.55 -1.55", "Al -1.55 -1.55 1.55", "Al 1.55 -1.55 1.55", "Al -1.55 -1.55 -1.55", "Al 1.55 -1.55 -1.55", "Ni 0.00 0.00 2.83", "Ni 2.83 0.00 0.00", "Ni -2.83 0.00 0.00", "Ni 0.00 0.00 -2.83", "Ni 0.00 2.83 0.00", "Ni 0.00 -2.83 0.00"]}, "Bader_charges_and_volumes_in_PBEsol": "Zr +0.63 e and 15.0 Å³; the perfect host's Al +1.74 e and 6.2 Å³; the perfect host's Ni -1.74 e and 17.2 Å³", "elastic_dipole_eV": {"PBEsol": [17.6, 17.6, 17.6, 0.0, 0.0, 0.0], "r²SCAN": [18.9, 18.9, 18.9, 0.0, 0.0, 0.0], "RPBE": [16.3, 16.3, 16.3, 0.0, 0.0, 0.0]}, "relaxation_volume_Å3": {"PBEsol": 16.3, "r²SCAN": 17.2, "RPBE": 17.5}, "slopes_of_the_formation_energy": {"meV_per_%_of_biaxial_strain": {"(0 0 1)": {"PBEsol": -122, "r²SCAN": -136, "RPBE": -112}}, "meV_per_%_of_strain_under_uniaxial_stress": {"[1 0 0]": {"PBEsol": -37, "r²SCAN": -42, "RPBE": -34}}}, "agreement_of_the_methods": "Each of the defect's volumes and slopes has 3 methods. Of the 3 that aren't close to zero, they agree on every sign, and their range is a median 18% of the largest size.", "series_in_PBEsol": {"hydrostatic_pressure": {"volume_change_%": [-1.5, 0.0, 1.5], "pressure_GPa": [2.68, 0.0, -2.5], "defect": {"change_in_formation_energy_meV": [268, 0, -260], "mean_distance_from_Zr_to_its_8_nearest_Al_Å": [2.662, 2.677, 2.692]}}, "biaxial_strain_on_(0 0 1)": {"strain_%": [-2.0, -1.0, 0.0, 1.0, 2.0], "stress_GPa": [-3.42, -1.75, 0.0, 1.86, 3.87], "volume_change_per_unit_strain": 0.69, "defect": {"change_in_formation_energy_meV": [113, 83, 0, -161, -377], "mean_distance_from_Zr_to_its_8_nearest_Al_Å": [2.665, 2.671, 2.677, 2.686, 2.696]}}, "uniaxial_stress_along_[1 0 0]": {"strain_%": [-1.0, 0.0, 1.0], "stress_GPa": [-1.16, 0.0, 1.02], "volume_change_per_unit_strain": 0.21, "defect": {"change_in_formation_energy_meV": [22, 0, -52], "mean_distance_from_Zr_to_its_8_nearest_Al_Å": [2.676, 2.677, 2.68]}}}, "run_times": ["PBEsol relaxation, in the DFT code (128 atoms): 35 s on 32 vCPUs (AMD EPYC).", "PBEsol relaxation and search for lower states of the perfect supercell, in the DFT code (128 atoms): 56 s on 32 vCPUs (AMD EPYC).", "PBEsol relaxation and search for lower states, in the DFT code (128 atoms): 105 s on 32 vCPUs (AMD EPYC).", "PBEsol relaxations and searches for lower states under strain of the perfect supercell, in the DFT code, 3 runs (128 atoms): 116 to 393 s each on 32 vCPUs (AMD EPYC).", "PBEsol relaxations and searches for lower states under strain, in the DFT code, 3 runs (128 atoms): 188 to 1,028 s each on 32 vCPUs (AMD EPYC, Intel Xeon).", "r²SCAN relaxation and search for lower states of the perfect supercell, in the DFT code (128 atoms): 123 s on 32 vCPUs (AMD EPYC).", "r²SCAN relaxation and search for lower states, in the DFT code (128 atoms): 345 s on 32 vCPUs (AMD EPYC).", "RPBE relaxation and search for lower states of the perfect supercell, in the DFT code (128 atoms): 76 s on 32 vCPUs (AMD EPYC).", "RPBE relaxation and search for lower states, in the DFT code (128 atoms): 170 s on 32 vCPUs (Intel Xeon)."]}